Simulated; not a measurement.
{"formula": "LuFe2O4", "space_group": "C2/m", "property": "orbital make-up of the electronic states", "method": {"name": "r²SCAN+U (U = 2.5 eV on Fe), with Löwdin's projections of the states", "program": "our DFT code", "known_error": "In our tests on eleven compounds of Cr to Ni, VASP's U, which acts on other orbitals than our DFT code's, gave the d states 1 to 9 points more of the valence edge, in one made the lowest empty state another band's, and moved the d states' centre up by up to 0.4 eV and the anion's p down by up to 0.6 in the five where those were compared, while another choice of orbitals often changes a share by 10 to 60% of itself."}, "notes": ["Our DFT code projects the states on free atoms' orbitals, made orthogonal by Löwdin's method, and our own script averages over energy, so counts and shares are approximate.", "A shell's centre is the mean energy of the middle 80% of its filled states, over all its element's atoms, and its marks are the means around their 10% and 90% points. Its count includes its share of the bonds, so a formally empty shell has one too.", "What a shell has below the lowest energy that is counted, as in the 2s bands of N, O and F, is left out, so its count can be short.", "Energies are from the Fermi level, and states are counted down to −12 eV. A shell may have gaps between its marks, so its centre is a mean and needn't be a level. Weight in a distant band can pull a mark far out, and the centre too.", "The U lowers the filled states of the shell that it acts on and raises the empty ones, so these figures depend on its size.", "Densities of states are of both spins, and are converged to about 5%, except beside narrow peaks and in dips. Those at the Fermi level are averaged over about 0.1 eV, so beside a steep edge they take in its tail.", "The rest of the states lies in shells that aren't named, such as most elements' outer s, or in no orbital, as between the atoms. Most metals' empty p shells aren't projected on, so their neighbours' counts and shares take in part of that weight.", "The d shell of Lu is wide enough to take in part of the neighbours' states, so its weight in the filled states and at the Fermi level can be too high.", "r²SCAN puts Lu's filled 4f levels too high, so their centre is too shallow.", "These states are calculated without spin–orbit coupling, which would split Lu 4f.", "The remaining notes are on the crystal's structure and ground state.", "r²SCAN+U can choose the wrong magnetic order, or give one to a crystal that really has none.", "With a U, an order of the d orbitals can distort a crystal far more than it really does."], "caution": "The crystal's structure or ground state is in some doubt; see the notes after the results.", "values": {"filled_shells": {"Lu 5d": {"electrons_per_atom": 1.2, "centre_eV": -5.31, "lower_mark_eV": -7.0, "upper_mark_eV": -3.6}, "Lu 4f": {"electrons_per_atom": 14.0, "centre_eV": -4.28, "lower_mark_eV": -4.8, "upper_mark_eV": -3.7}, "Fe 3d": {"electrons_per_atom": 5.9, "centre_eV": -6.04, "lower_mark_eV": -8.0, "upper_mark_eV": -2.0}, "O 2p": {"electrons_per_atom": 5.1, "centre_eV": -4.91, "lower_mark_eV": -7.4, "upper_mark_eV": -2.8}}, "states_at_the_fermi_level_per_eV_per_atom": 0.15, "mean_states_per_eV_per_atom_in_ranges_from_the_fermi_level": {"−1.5 to 0 eV": 0.095, "−0.3 to 0 eV": 0.16, "0 to 0.3 eV": 0.14, "0 to 1.5 eV": 0.15}, "shares_at_the_fermi_level_percent": {"Fe 3d": 81, "O 2p": 15, "the rest": 4}, "states_at_the_fermi_level_per_eV_per_atom_of_its_element": {"Lu 5d": 0.002, "Lu 4f": 0.0, "Fe 3d": 0.41, "O 2p": 0.037}}, "structure": {"cell": {"a": 5.972, "b": 3.451, "c": 8.577, "beta": 103}, "sites": [["Lu", "2a", 0, 0, 0], ["Fe", "4i", 0.2152, 0, 0.6418], ["O", "4i", 0.1294, 0, 0.3851], ["O", "4i", 0.2938, 0, 0.877]], "relaxed_in": "r²SCAN+U (U = 2.5 eV on Fe)", "starting_structure": "a calculated one from the Materials Project"}, "ground_state": {"method": "r²SCAN+U", "program": "our DFT code", "energy_above_hull_meV_per_atom": 52, "magnetic_order": "antiferromagnetic"}, "notes_on_the_results": {"notes": ["Within 1.5 eV of the Fermi level the density of states, per eV and atom and averaged over about 0.1 eV, is highest (0.66) at the upper end of that range. Unaveraged, it is under 0.002, as in a gap or a very light band, from about −1.87 to −0.62 eV.", "The remaining notes are on the crystal's structure and ground state.", "The crystal's structure is within 0.1 Å of space group R-3m.", "The crystal's relaxation began in space group R-3m with 7 atoms in the primitive cell, and didn't keep that symmetry.", "Another structure of this formula, one from the Materials Project in space group P-1, lies 31 meV per atom below the crystal.", "The lowest calculated mixture of competing phases rests on the fitted energy of Fe, with which that metal's compounds are usually off by 0.1 eV for each of its atoms, and seldom by over 0.3. Alloys and other metal-rich compounds of Fe are left out in r²SCAN+U, and one of them might lower the mixture.", "The electrons with a U may settle in several states, and this is the lowest that a search found in this cell.", "The crystal comes out as a metal with its U, which suits insulators: a U favours moments, and an order of charges or orbitals that would open a gap can be missed."]}, "run_times": {"this_property": ["Our DFT code, r²SCAN+U single point with density of states (14 atoms, 330 k-points, 1,672-point k-mesh for the density of states, spin-polarised): 3.3 min on 16 vCPUs (AMD EPYC)."]}}